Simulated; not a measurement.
{"formula": "AgPdCl6", "space_group": "C2/c", "property": "refractive index and optical absorption", "method": {"name": "r²SCAN+rVV10 by independent particles, moved to HSE06's gap, without excitons, local fields, phonons or spin–orbit coupling", "program": "dft", "known_error": "We have no test on magnets, and in our tests on 54 other crystals with direct gaps over 1.2 eV, it missed the refractive index measured below the gap by 3% on average."}, "notes": ["The onsets share the error of HSE06's gap. We have no test on such magnets, and in our tests on 44 magnetic insulators of 3d metals HSE06 missed the measured gap by 0.7 eV on average.", "Coordinates of k are in the reciprocal axes of the conventional cell.", "The remaining notes are on the crystal's structure and ground state.", "Without a U, the gap in r²SCAN+rVV10 of a compound with moments on an open d shell can be several times too narrow.", "r²SCAN+rVV10 can choose the wrong magnetic order, or give one to a crystal that really has none."], "caution": "Some of these results are doubtful; see the notes after them.", "values": {"refractive_index_at_long_wavelengths": 2.66, "electronic_permittivity": 7.06, "refractive_index_at_589_nm": 2.76, "refractive_index_at_589_nm_by_polarisation": {"at 25° from c": 2.49, "at 28° from a": 2.7, "along b": 3.06}, "birefringence_at_long_wavelengths": 0.487, "birefringence_at_589_nm": 0.569, "abbe_number": null, "onset_of_direct_absorption_at_1_per_μm_eV": 1.3, "onset_above_band_gap_eV": 0.03, "onset_of_direct_absorption_at_10_per_μm_eV": 1.35, "direct_absorption_at_589_nm_per_μm": 11, "efficiency_of_an_ideal_solar_cell_0.5_μm_thick_by_direct_absorption_percent": 29.9}, "structure": {"cell": {"a": 6.478, "b": 10.59, "c": 11.12, "beta": 93.81}, "sites": [["Ag", "4e", 0, 0.0012, 0.25], ["Pd", "4e", 0, 0.3354, 0.25], ["Cl", "8f", 0.1477, 0.1768, 0.3771], ["Cl", "8f", 0.1439, 0.4875, 0.3773], ["Cl", "8f", 0.2077, 0.1654, 0.8623]], "relaxed_in": "r²SCAN+rVV10", "starting_structure": "a guess, made by putting other elements into another crystal's structure, and relaxing or resizing it with learned potentials"}, "ground_state": {"method": "r²SCAN+rVV10", "program": "dft", "energy_above_hull_meV_per_atom": 0, "magnetic_order": "antiferromagnetic"}, "notes_on_the_results": {"notes": ["Every transition is moved up by 0.92 eV, which makes the least direct gap 1.30 eV, as in HSE06. The band gap in HSE06 is 1.27 eV, and without phonons nothing is absorbed between the two.", "The transition across r²SCAN+rVV10's least direct gap, at a point near k = (0.24, 0.66, 0.45), is forbidden or nearly so: its Kane energy 2|p|²/m is under 0.01 eV. No transition at that point up to 3.0 eV higher has a mean Kane energy of 1 eV. But absorption is strong just above that gap, so the transition across the least direct gap doesn't describe the edge.", "Up to 8 eV, the mean ε₂, smoothed by 0.1 eV, has 5 peaks, of which the lowest in energy and the most prominent are 6.5 at 1.6 eV, 9.0 at 3.3 eV, 5.5 at 4.5 eV and 3.4 at 5.9 eV.", "Light of 589 nm lies above the direct gap, so the index there is the real part of a complex one, which we haven't tested and which can change fast with the wavelength. The mean index rises by 0.0801 from 656 to 486 nm, for an Abbe number of 21.9, which doesn't count, since the crystal absorbs at or near those wavelengths.", "Sunlight (AM1.5G) offers 36.9 mA/cm² above the band gap of 1.27 eV, of which a film 500 nm thick on a mirror, with no reflection at its front, absorbs 33.6. With only the radiative loss of a perfect absorber with that gap, a film's efficiency would be 29.9%. That is as uncertain as the absorption near the edge.", "The shift exceeds the gap that it corrects, so the strength of the absorption near the edge is uncertain. Where that absorption is strong, the index is uncertain too, even at long wavelengths. In a magnet one shift for all transitions is crude, and those within an ion's own shell, which colour many such crystals, are missing. Local fields would lower the index and the absorption most for light polarised perpendicular to its layers. In our tests on four layered semiconductors, that index less the one within the layers was 0.2 to 0.6 too high, so a large birefringence may be half the real one, and a small one many times too small or of the wrong sign."]}, "run_times": {"this_property": ["HSE06 single point with band energies (16 atoms, 24 k-points, bands at 6 k-points, spin-polarised): 92 s on 16 vCPUs (Intel Xeon).", "r²SCAN+rVV10 single point with independent-particle optics (16 atoms, 108 k-points, 160 bands, k·p interpolation between the k-points, spin-polarised): 3.3 min on 16 vCPUs (Intel Xeon).", "r²SCAN+rVV10 single point with independent-particle optics (16 atoms, 108 k-points, 1 k-point for the optics, 31 empty bands, spin-polarised): 44 s on 16 vCPUs (AMD EPYC).", "Together these used 89 vCPU-minutes."]}}